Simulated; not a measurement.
{"formula": "SmPd2Al3", "space_group": "P6/mmm", "property": "sound and Debye temperature", "units": {"Debye temperature": "K", "longitudinal speed of sound": "km/s", "transverse speed of sound": "km/s"}, "notes": ["The starting structure is a measured one from the Crystallography Open Database, with 6 atoms in the primitive cell.", "Our PAW files hold the 4f electrons of Sm in the core, as those of a trivalent ion, so its 4f moments and levels are left out unless a method treats that shell by name.", "A method without structure_from relaxed the crystal itself. Its time sums all of its runs on this crystal, with any search of magnetic orders. A method with structure_from starts from that ground state, whose runs its time leaves out, and so does one with relaxed_again_from, which then relaxes the crystal by its own method. Runs on elements and free atoms, which many crystals share, are mostly left out too. Machines differ, so like runs' times can differ severalfold. K-points are counted before symmetry."], "notes_on_several_methods": [{"methods": ["B3LYP, from the polycrystal's moduli", "PBE0, from the polycrystal's moduli", "r²SCAN0, from the polycrystal's moduli", "r²SCANh, from the polycrystal's moduli"], "note": "With unscreened exchange a metal's shear constants may be further off."}, {"methods": ["B3LYP, from the polycrystal's moduli", "HSE06+D3, from the polycrystal's moduli", "HSE06, from the polycrystal's moduli", "HSEsol, from the polycrystal's moduli", "PBE0, from the polycrystal's moduli", "r²SCAN0, from the polycrystal's moduli", "r²SCANh, from the polycrystal's moduli"], "note": "Those differ slightly, which adds to the error of any difference between the runs, and can by itself fail a check."}], "calculated": {"the local density approximation": [{"method": "LDA, from the elastic constants", "program": "our DFT code", "structure_from": "LDA", "calculation": "Christoffel's equation for sound", "values": {"longitudinal speed of sound": 5.54, "transverse speed of sound": 3.08, "Debye temperature": 396}, "vCPU_hours": 0.32, "longest_run": "Our DFT code, LDA relaxation in a fixed cell for the elastic constants (6 atoms, 2,704 k-points, 3 steps): 37 s on 16 vCPUs (Intel Xeon)"}], "GGAs": [{"method": "AM05, from the elastic constants", "program": "VASP 6.6.1", "structure_from": "AM05", "calculation": "Christoffel's equation for sound", "values": {"longitudinal speed of sound": 5.49, "transverse speed of sound": 3.1, "Debye temperature": 394}}, {"method": "BLYP, from the elastic constants", "program": "our DFT code", "structure_from": "BLYP", "calculation": "Christoffel's equation for sound", "values": {"longitudinal speed of sound": 4.96, "transverse speed of sound": 2.67, "Debye temperature": 334}, "vCPU_hours": 0.26, "longest_run": "Our DFT code, BLYP relaxation in a fixed cell for the elastic constants (6 atoms, 2,304 k-points, 3 steps): 31 s on 16 vCPUs (Intel Xeon)"}, {"method": "PBE, from the elastic constants", "program": "our DFT code", "structure_from": "PBE", "calculation": "Christoffel's equation for sound", "values": {"longitudinal speed of sound": 5.31, "transverse speed of sound": 2.97, "Debye temperature": 374}, "vCPU_hours": 0.2, "longest_run": "Our DFT code, PBE relaxation in a fixed cell for the elastic constants (6 atoms, 2,704 k-points, 3 steps): 17 s on 16 vCPUs (AMD EPYC)"}, {"method": "PBEsol, from the elastic constants", "program": "our DFT code", "structure_from": "PBEsol", "calculation": "Christoffel's equation for sound", "values": {"longitudinal speed of sound": 5.46, "transverse speed of sound": 3.06, "Debye temperature": 390}, "vCPU_hours": 0.23, "longest_run": "Our DFT code, PBEsol relaxation in a fixed cell for the elastic constants (6 atoms, 2,704 k-points, 3 steps): 24 s on 16 vCPUs (Intel Xeon)"}, {"method": "revPBE, from the elastic constants", "program": "our DFT code", "structure_from": "revPBE", "calculation": "Christoffel's equation for sound", "values": {"longitudinal speed of sound": 5.24, "transverse speed of sound": 2.94, "Debye temperature": 368}, "vCPU_hours": 0.23, "longest_run": "Our DFT code, revPBE relaxation in a fixed cell for the elastic constants (6 atoms, 2,704 k-points, 3 steps): 24 s on 16 vCPUs (AMD EPYC)"}, {"method": "RPBE, from the elastic constants", "program": "our DFT code", "structure_from": "RPBE", "calculation": "Christoffel's equation for sound", "values": {"longitudinal speed of sound": 5.21, "transverse speed of sound": 2.93, "Debye temperature": 366}, "vCPU_hours": 0.2, "longest_run": "Our DFT code, RPBE relaxation in a fixed cell for the elastic constants (6 atoms, 2,704 k-points, 3 steps): 20 s on 16 vCPUs (AMD EPYC)"}], "GGAs with dispersion forces": [{"method": "BEEF-vdW, from the elastic constants", "program": "VASP 6.6.1", "structure_from": "BEEF-vdW", "calculation": "Christoffel's equation for sound", "values": {"longitudinal speed of sound": 5.3, "transverse speed of sound": 2.98, "Debye temperature": 374}}, {"method": "optB86b-vdW, from the elastic constants", "program": "VASP 6.6.1", "structure_from": "optB86b-vdW", "calculation": "Christoffel's equation for sound", "values": {"longitudinal speed of sound": 5.39, "transverse speed of sound": 3.01, "Debye temperature": 381}}, {"method": "optB88-vdW, from the elastic constants", "program": "VASP 6.6.1", "structure_from": "optB88-vdW", "calculation": "Christoffel's equation for sound", "values": {"longitudinal speed of sound": 5.28, "transverse speed of sound": 2.91, "Debye temperature": 368}}, {"method": "PBE+D3, from the elastic constants", "program": "our DFT code", "structure_from": "PBE+D3", "calculation": "Christoffel's equation for sound", "values": {"longitudinal speed of sound": 5.48, "transverse speed of sound": 3.09, "Debye temperature": 394}, "vCPU_hours": 0.18, "longest_run": "Our DFT code, PBE+D3 relaxation in a fixed cell for the elastic constants (6 atoms, 2,704 k-points, 3 steps): 16 s on 16 vCPUs (AMD EPYC)"}, {"method": "rev-vdW-DF2, from the elastic constants", "program": "VASP 6.6.1", "structure_from": "rev-vdW-DF2", "calculation": "Christoffel's equation for sound", "values": {"longitudinal speed of sound": 5.37, "transverse speed of sound": 2.99, "Debye temperature": 379}}, {"method": "revPBE+D3, from the elastic constants", "program": "our DFT code", "structure_from": "revPBE+D3", "calculation": "Christoffel's equation for sound", "values": {"longitudinal speed of sound": 5.55, "transverse speed of sound": 3.16, "Debye temperature": 405}, "vCPU_hours": 0.2, "longest_run": "Our DFT code, revPBE+D3 relaxation in a fixed cell for the elastic constants (6 atoms, 2,704 k-points, 3 steps): 20 s on 16 vCPUs (AMD EPYC)"}, {"method": "rVV10, from the elastic constants", "program": "VASP 6.6.1", "structure_from": "rVV10", "calculation": "Christoffel's equation for sound", "values": {"longitudinal speed of sound": 5.31, "transverse speed of sound": 2.95, "Debye temperature": 371}}, {"method": "vdW-DF-cx, from the elastic constants", "program": "VASP 6.6.1", "structure_from": "vdW-DF-cx", "calculation": "Christoffel's equation for sound", "values": {"longitudinal speed of sound": 5.44, "transverse speed of sound": 3.05, "Debye temperature": 387}}, {"method": "vdW-DF2, from the elastic constants", "program": "VASP 6.6.1", "structure_from": "vdW-DF2", "calculation": "Christoffel's equation for sound", "values": {"longitudinal speed of sound": 4.96, "transverse speed of sound": 2.7, "Debye temperature": 335}}, {"method": "vdW-DF3-opt2, from the elastic constants", "program": "VASP 6.6.1", "structure_from": "vdW-DF3-opt2", "calculation": "Christoffel's equation for sound", "values": {"longitudinal speed of sound": 5.38, "transverse speed of sound": 3.0, "Debye temperature": 381}}], "meta-GGAs": [{"method": "LAK, from the elastic constants", "program": "VASP 6.6.1", "structure_from": "LAK", "calculation": "Christoffel's equation for sound", "values": {"longitudinal speed of sound": 5.42, "transverse speed of sound": 3.07, "Debye temperature": 384}}, {"method": "MS2, from the elastic constants", "program": "VASP 6.6.1", "structure_from": "MS2", "calculation": "Christoffel's equation for sound", "values": {"longitudinal speed of sound": 5.49, "transverse speed of sound": 3.07, "Debye temperature": 391}}, {"method": "OFR2, from the elastic constants", "program": "VASP 6.6.1", "structure_from": "OFR2", "calculation": "Christoffel's equation for sound", "values": {"longitudinal speed of sound": 5.49, "transverse speed of sound": 3.07, "Debye temperature": 391}}, {"method": "revTPSS, from the elastic constants", "program": "VASP 6.6.1", "structure_from": "revTPSS", "calculation": "Christoffel's equation for sound", "values": {"longitudinal speed of sound": 5.52, "transverse speed of sound": 3.12, "Debye temperature": 397}}, {"method": "r²SCAN+D3, from the elastic constants", "program": "our DFT code", "structure_from": "r²SCAN+D3", "calculation": "Christoffel's equation for sound", "values": {"longitudinal speed of sound": 5.58, "transverse speed of sound": 3.15, "Debye temperature": 401}, "vCPU_hours": 0.38, "longest_run": "Our DFT code, r²SCAN+D3 relaxation in a fixed cell for the elastic constants (6 atoms, 2,704 k-points, 3 steps): 41 s on 16 vCPUs (AMD EPYC)"}, {"method": "r²SCAN+D4, from the elastic constants", "program": "our DFT code", "structure_from": "r²SCAN+D4", "calculation": "Christoffel's equation for sound", "values": {"longitudinal speed of sound": 5.55, "transverse speed of sound": 3.12, "Debye temperature": 397}, "vCPU_hours": 0.72, "longest_run": "Our DFT code, r²SCAN+D4 relaxation in a fixed cell for the elastic constants (6 atoms, 2,704 k-points, 3 steps): 1.8 min on 16 vCPUs (Intel Xeon)"}, {"method": "r²SCAN+rVV10, from the elastic constants", "program": "our DFT code", "structure_from": "r²SCAN+rVV10", "calculation": "Christoffel's equation for sound", "values": {"longitudinal speed of sound": 5.56, "transverse speed of sound": 3.13, "Debye temperature": 397}, "vCPU_hours": 0.64, "longest_run": "Our DFT code, r²SCAN+rVV10 relaxation in a fixed cell for the elastic constants (6 atoms, 2,704 k-points, 3 steps): 63 s on 16 vCPUs (Intel Xeon)"}, {"method": "r²SCAN, from the elastic constants", "program": "our DFT code", "structure_from": "r²SCAN", "calculation": "Christoffel's equation for sound", "values": {"longitudinal speed of sound": 5.5, "transverse speed of sound": 3.09, "Debye temperature": 392}, "vCPU_hours": 0.69, "longest_run": "Our DFT code, r²SCAN relaxation in a fixed cell for the elastic constants (6 atoms, 2,704 k-points, 3 steps): 93 s on 16 vCPUs (Intel Xeon)"}, {"method": "r²SCAN, from the elastic constants", "program": "VASP 6.6.1", "structure_from": "r²SCAN", "calculation": "Christoffel's equation for sound", "values": {"longitudinal speed of sound": 5.5, "transverse speed of sound": 3.09, "Debye temperature": 391}}, {"method": "SCAN, from the elastic constants", "program": "VASP 6.6.1", "structure_from": "SCAN", "calculation": "Christoffel's equation for sound", "values": {"longitudinal speed of sound": 5.53, "transverse speed of sound": 3.07, "Debye temperature": 391}}], "hybrid functionals": [{"method": "B3LYP, from the polycrystal's moduli", "program": "our DFT code", "structure_from": "B3LYP", "calculation": "small strains in a hybrid", "notes": ["Our DFT code strained the relaxed crystal in B3LYP. Its stresses are corrected for a coarse k-mesh by runs of r²SCAN."], "values": {"Debye temperature": 361}, "vCPU_hours": 2.7, "longest_run": "Our DFT code, B3LYP relaxation in a fixed cell for the elastic constants (6 atoms, 150 k-points, 2 steps): 3.1 min on 16 vCPUs (Intel Xeon)", "notes_on_the_results": {"notes": ["With 189 k-points on the coarse mesh in place of 150, the bulk and shear moduli are 108 and 56.0 GPa, and single strains' stiffnesses move by up to 8%."]}}, {"method": "HSE06+D3, from the polycrystal's moduli", "program": "our DFT code", "structure_from": "HSE06+D3", "calculation": "small strains in HSE06", "notes": ["Our DFT code strained the relaxed crystal in HSE06+D3. Its stresses are corrected for a coarse k-mesh by runs of r²SCAN+rVV10."], "values": {"Debye temperature": 416}, "vCPU_hours": 2.5, "longest_run": "Our DFT code, r²SCAN+rVV10 relaxation in a fixed cell for the elastic constants (6 atoms, 2,704 k-points, 3 steps): 1.7 min on 16 vCPUs (Intel Xeon)", "notes_on_the_results": {"notes": ["With 189 k-points on the coarse mesh in place of 150, the bulk and shear moduli are 132 and 75.9 GPa, and single strains' stiffnesses move by up to 2%."]}}, {"method": "HSE06, from the polycrystal's moduli", "program": "our DFT code", "structure_from": "HSE06", "calculation": "small strains in HSE06", "notes": ["Our DFT code strained the relaxed crystal in HSE06. Its stresses are corrected for a coarse k-mesh by runs of r²SCAN."], "values": {"Debye temperature": 388}, "vCPU_hours": 2.1, "longest_run": "Our DFT code, HSE06 relaxation in a fixed cell for the elastic constants (6 atoms, 150 k-points, 2 steps): 78 s on 16 vCPUs (AMD EPYC)", "notes_on_the_results": {"notes": ["With 189 k-points on the coarse mesh in place of 150, the bulk and shear moduli are 118 and 65.2 GPa, and single strains' stiffnesses move by up to 3%."]}}, {"method": "HSEsol, from the polycrystal's moduli", "program": "our DFT code", "structure_from": "HSEsol", "calculation": "small strains in a hybrid", "notes": ["Our DFT code strained the relaxed crystal in HSEsol. Its stresses are corrected for a coarse k-mesh by runs of r²SCAN."], "values": {"Debye temperature": 398}, "vCPU_hours": 2.4, "longest_run": "Our DFT code, HSEsol relaxation in a fixed cell for the elastic constants (6 atoms, 150 k-points, 2 steps): 1.8 min on 16 vCPUs (Intel Xeon)", "notes_on_the_results": {"notes": ["With 189 k-points on the coarse mesh in place of 150, the bulk and shear moduli are 125 and 68.8 GPa, and single strains' stiffnesses move by up to 2%."]}}, {"method": "PBE0, from the polycrystal's moduli", "program": "our DFT code", "structure_from": "PBE0", "calculation": "small strains in a hybrid", "notes": ["Our DFT code strained the relaxed crystal in PBE0. Its stresses are corrected for a coarse k-mesh by runs of r²SCAN."], "values": {"Debye temperature": 400}, "vCPU_hours": 2.8, "longest_run": "Our DFT code, PBE0 relaxation in a fixed cell for the elastic constants (6 atoms, 150 k-points, 3 steps): 1.8 min on 16 vCPUs (Intel Xeon)", "notes_on_the_results": {"notes": ["With 189 k-points on the coarse mesh in place of 150, the bulk and shear moduli are 119 and 67.0 GPa, and single strains' stiffnesses move by up to 6%."]}}, {"method": "r²SCAN0, from the polycrystal's moduli", "program": "our DFT code", "structure_from": "r²SCAN0", "calculation": "small strains in a hybrid", "notes": ["Our DFT code strained the relaxed crystal in r²SCAN0. Its stresses are corrected for a coarse k-mesh by runs of r²SCAN."], "values": {"Debye temperature": 413}, "vCPU_hours": 3.2, "longest_run": "Our DFT code, r²SCAN0 relaxation in a fixed cell for the elastic constants (6 atoms, 150 k-points, 3 steps): 3.2 min on 16 vCPUs (AMD EPYC)", "notes_on_the_results": {"notes": ["With 189 k-points on the coarse mesh in place of 150, the bulk and shear moduli are 125 and 70.8 GPa, and single strains' stiffnesses move by up to 7%."]}}, {"method": "r²SCANh, from the polycrystal's moduli", "program": "our DFT code", "structure_from": "r²SCANh", "calculation": "small strains in a hybrid", "notes": ["Our DFT code strained the relaxed crystal in r²SCANh. Its stresses are corrected for a coarse k-mesh by runs of r²SCAN."], "values": {"Debye temperature": 398}, "vCPU_hours": 2.8, "longest_run": "Our DFT code, r²SCANh single point for the elastic constants (6 atoms, 189 k-points): 1.8 min on 16 vCPUs (Intel Xeon)", "notes_on_the_results": {"notes": ["With 189 k-points on the coarse mesh in place of 150, the bulk and shear moduli are 123 and 68.4 GPa, and single strains' stiffnesses move by up to 3%."]}}]}}